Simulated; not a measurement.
{"film": "MoSi2", "face": "tetragonal MoSi₂(112)", "precursor": "MoF6", "co_reactants": ["Si3H8"], "about": "A calculated cycle of thermal atomic layer deposition (ALD), in growth on one face of the film itself, so it says nothing of nucleation on another material. Its values are calculated, and use a measurement only where they say so. The precursor and the process may never have been tried, and volatility wasn't calculated. * marks an adsorbed species, (g) a gas and (s) a solid. Formulas show which atoms are joined, and no multiple bonds.", "caveat": "In rev-vdW-DF2's tests of this slab with Cl, CO and an adatom, a finer k-mesh than the energies' moved an energy of adsorption by up to 0.02 eV (1.8%), a wider cell (where the site was the same) by 0.03 eV (2.3%), and more held layers by 0.09 eV (7.4%), where the percentages are of those energies' mean size. Its outer atoms shift off their symmetric places, in patterns that lie within 0.02 eV a cell of one another. The film is taken to be this form of the crystal, though it may grow in another, or be amorphous.", "series": ["Thermal ALD on tetragonal MoSi₂(112) with Si3H8, in which the metal's precursor changes", "Thermal ALD on tetragonal MoSi₂(112) from MoF6, in which the co-reactant changes", "Thermal ALD from MoF6 and Si3H8, in which the film or its face changes"], "conditions": "MoF6 at 10 Pa for 2 s, then Si3H8 at 100 Pa for 10 s, each followed by 5 s in vacuum.", "method": {"slab": "The slab was cut from the crystal at rev-vdW-DF2's lattice (a = 3.215, c = 7.867 Å), and is 8.3 Å thick, with its lowest 57% of atoms held and Si outermost. In rev-vdW-DF2 it had the lowest surface energy of 19 endings of 9 low-index faces that aren't polar, each in its smallest cell, at chemical potentials midway between those of the film's equilibria with its two neighbouring solids.", "dft": "Plane-wave PAW DFT in our DFT code. Each adsorbed fragment and each step was calculated alone on a slab about 11 to 14 Å wide. Learned potentials proposed poses and paths, and rev-vdW-DF2 gave the structures and the adsorbates' harmonic vibrations. r²SCAN+rVV10, optB88-vdW and RPBE are single points on those. optB88-vdW is close kin to rev-vdW-DF2, so their agreement shows little. RPBE has no dispersion, and can leave a molecule unbound on those structures, which acts as a false barrier to its landing, so its kinetics means little for bulky precursors.", "network": "The steps were listed by rule: the loss of each ligand, the scissions of small fragments, chosen transfers of H and of ligands, and the ways to volatile products. A step outside that list may be faster. A metal complex or silane that any of our cycles doses is taken only in the pose in which it lands, even where a step makes it on the face. Some have a form that is lower by 0.2 to about 2 eV, so such a step can be far too slow.", "rates": "Harmonic transition-state theory, on the adsorbates' own modes less a saddle's lowest, with those under 50 cm⁻¹ raised to that, and ideal gases with their full entropy. There's no tunnelling, and equivalent paths count once. Diffusion and a molecule's landing in its adsorbed state are assumed to have no barrier. An atom joins or leaves a solid, with no barrier, as a bare adatom. On a flat face a lone one usually lies well above the solid, so the last ligand may leave more easily at a real step or island. A metal atom can also do so with one of the face's O, as at a kink, and in a further run with one halogen. Either can give etching, which may or may not be real. Where DFT's layers of a compound film's own elements, or of Al or Zn, gather into islands, atoms also pass straight between those and the solids, which can speed etching as well as growth, though a step's values are a lone adatom's. Other atoms first have to leave theirs.", "simulation": "Our own mean-field rate equations, with 15 sites a nm² and nothing fitted to measurements, ran from the clean face for up to 100 cycles. Residues can go on building up for thousands, so even a growth that isn't marked as still changing may later fall, or stop. By-products never return, one with a metal, Si or B but no C or H leaves no faster than its vapour pressure in that functional allows (where it isn't also a reactant, and the calculated solids and 100 Pa of O2 can make it up; RPBE's is often many powers of ten above the others', and can give false etching), and the face keeps its structure. In a cycle, residues stay on top and block the face, and a solid that their chemical potentials favour is only noted. The precursor was also run by itself, on the steps that all its cycles on this face share, and once more with its metal's carbides, nitrides, oxides and phosphides free to grow and one atomic layer of the film within reach. Any carbon of its own can also become graphite, with no barrier, in a third such run, and in no other. In those three its own O, and its N except on a nitride, are crowded as its other fragments are. No other solid has a surface of its own, so the model can miss the growth of an oxide that ends a real window. The cycles ended sooner only where they repeated exactly, or were very slow to integrate. Any others are marked as still changing if their deposit varied by over 5% plus 0.005 atoms a nm² in the last 30, unless they swing. A swing's mean can depend on the time steps. The metal and each calculated compound of the film's two elements can grow, with no barrier to nucleation or to mixing, though a bare metal atom reaches a compound only through its pure solid, and one atomic layer of the earlier film can react in each cycle, or in the whole of a reactant's run by itself. Many windows rest on that depth. Si or B that nothing takes up stays adsorbed, so its dose limits itself by assumption. Bare foreign adatoms that are under 1e-20 a site name no solid, unless the face also holds islands of them, or bare carbon chains.", "crowding": "A fragment's binding weakens as in DFT's layers of it, or of one with the same two or more atoms other than H, and steeply beyond the densest, which a small cell can make too sharp for a large ligand. Any other, and NH3, is raised by the layer's spreading pressure times its van der Waals footprint, and if it's volatile by at most its binding. Any attraction in DFT's layers is left out, unless single atoms gather into islands. A gas with a calculated vapour pressure counts as volatile above 1e-4 Pa, a sharp switch that can itself start or stop the growth. Only this cycle's own layers lend their curves, so another cycle on this face may crowd the same fragment differently. A molecule that may lie on top of the layer takes almost no room, so one that evaporates slowly can pile up past a layer. A metal complex's saddle is raised as its reactants are, and any other by the mean of its two sides. There are no hydrogen bonds between unlike species, so NH3 and H2O are hindered too much. In 5678 of our rev-vdW-DF2 calculations of a fragment or a saddle in a layer of another, made after this rule was chosen, the mean rise was 0.52 eV, and 0.80 eV by this rule, whose mean error was 0.50 eV (77% of the rises' mean size). 40% of those layers were of O, CO, Cl or F, and 75% on pure metals. A full layer can jam, since a step's products need their whole size in it, which can give a false lack of growth. Growth can be very sensitive to those sizes: making one residue 7% smaller cut one cycle's a hundredfold, and giving fragments that differ only in H their own sizes, in place of one, moved some onsets by over 200 K, in several functionals alike. The model also assumes that H crowds only H, that bare metal atoms crowd only each other, that a co-reactant's own O, N, halogen, Si, B, Al or Zn species crowd only each other (but for O beside a halide or oxide precursor), and that all the rest crowd each other. In DFT's layers those groups do crowd each other. The assumption stands in for a real layer's defects and for reactions on top of it, so the groups' amounts can add up to more than a real face holds. One further run has a single group."}, "checks_against_measurements": ["This model missed our pass mark against published processes (70% of each outcome right, and temperatures within 50 K, better than guessing their median and 75% in order). So did an earlier version, whose cases guided its changes. It ran at its own doses, on flat faces, and is fitted to no case, but wasn't built blind to any. Growth counted, self-limited or not, at any temperature that the paper tried, unless one foreign solid stayed favoured. The figures are rev-vdW-DF2's. Its new cases are too few for a pass. Of 6 processes that grew the metal, it grew it in 3, but all of those are just old cases with one more dose. In 6 that grew an oxide or a nitride, it grew no metal, but nothing else either. For 7 precursors, its temperatures of decomposition were a mean 219 K from the published ones (42% of the absolute temperature; +162 K with its sign), or 120 K (23%; +40 K) if their carbon can become graphite, against 85 K for guessing their median. Many of the published ones are only upper bounds, and one is disputed. On the old cases, which are no test of the changes, it grew the metal in 19 of the 24 that did (RPBE in 4, and rev-vdW-DF2 in 2 if every adsorbate crowds every other), and wrongly in 3 of the 11 that didn't. It was off by 78 K (16%; +58 K) in 18 lowest reported temperatures of growth, against 47 K for guessing, and by 267 K (50%; +255 K) in 8 of decomposition, or 126 K (24%; +37 K) with graphite, against 86 K. Temperatures outside 50 to 650 °C count as those ends, and without graphite 9 of the 15 precursors didn't decompose below 650 °C. Most of the processes that grew the metal burn the ligands of Ru, Rh or Ir, and none confirms the model's growth from a chloride, or of a silicide or an aluminide.", "Against the tabulated enthalpies of 26 whole reactions of 12 precursors (halides, carbonyls and RuO₄), for each molecule of precursor, the mean absolute error was 1.57 eV (47% of the mean size) in rev-vdW-DF2, 1.59 (47%) in r²SCAN+rVV10, 1.94 (57%) in optB88-vdW and 1.76 (52%) in RPBE. Every one was too far uphill in every method, so the methods' spread doesn't show this error. VASP repeated three of them in all but RPBE, and was a further 0.05 to 0.36 eV uphill (2% to 13% of the error). In rev-vdW-DF2, 93 differences between them of over 0.3 eV (5.1 on average) were 15% off, and 95% had the right sign. So rev-vdW-DF2 missed our pass mark (0.5 eV and 15%). For 3 that burn two precursors' ligands, the mean absolute error was 5.53 eV (8.9% of the mean size) in rev-vdW-DF2, 4.46 (7.1%) in r²SCAN+rVV10, 5.67 (9.1%) in optB88-vdW and 4.88 (7.8%) in RPBE. So rev-vdW-DF2 missed our pass mark (the same).", "Against 15 barriers of small molecules on Ru, Rh, Ir and NiAl, derived from measurements (three are those of functionals that match molecular beams, one of them RPBE), the mean absolute error was 0.41 eV (46% of the mean size) in rev-vdW-DF2, 0.50 (55%) in r²SCAN+rVV10, 0.35 (39%) in optB88-vdW and 0.16 (18%) in RPBE. On average rev-vdW-DF2 put the 7 from the gas 0.56 eV (77%) too low, the 5 splittings on the surface 0.29 eV (31%) too low and the 3 recombinations 0.28 eV (22%) too high. In rev-vdW-DF2, 29 differences between them of over 0.2 eV (0.87 on average) were 58% off, and 86% had the right sign. So rev-vdW-DF2 missed our pass mark (0.2 eV and 25%, with differences under 50% off and 85% right in sign). RPBE met it. Trends between faces are barely tested. No measured case had a halogen, a precursor or a large ligand, or was on Mo or a silicide.", "Against 9 binding energies of H, O and small molecules on Ru, Rh and Ir, derived from measurements, the mean absolute error was 0.33 eV (29% of the mean size) in rev-vdW-DF2, 0.49 (43%) in r²SCAN+rVV10, 0.33 (29%) in optB88-vdW and 0.29 (25%) in RPBE. In rev-vdW-DF2, all of them were too strong. RPBE's error is mostly that of NH₃ and two alkanes, which it binds too weakly or not at all. In rev-vdW-DF2, 7 differences between them of over 0.2 eV (0.61 on average) were 25% off, and 100% had the right sign. So rev-vdW-DF2 missed our pass mark (0.2 eV and 25%, with differences under 50% off and 85% right in sign). Trends between faces are barely tested. No measured case had a halogen, a precursor or a large ligand, or was on Mo or a compound."], "this_network": {"fragments": 33, "steps": {"with a saddle": 39, "with no saddle on their lowest proposed path": 2, "with an estimated top": 3, "dropped, since a fragment of theirs falls apart by itself": 1}, "layers": 7}, "how_steps_are_given": "Each functional's list is the reaction energy and the barrier (electronic, in eV), and log10 of the rate constant per second at 200, 300 and 400 °C. All are for the bare face, and count from reactants that lie apart, so crowding changes them. A rate is the constant times each reactant's coverage, and a landing's is for one site at its dose's pressure. The bonds and the prefactor are rev-vdW-DF2's, and the prefactor goes with the electronic barrier at 300 °C. The lists of fastest steps rank only scissions, chosen transfers and desorption, and not additions or most other reverse steps, which may be faster.", "cycle": {"simulation": "rev-vdW-DF2's at 325 °C", "outcome": "self-limited growth; a dose converts or removes nearly all of the main solid within reach, so the amounts may depend on that assumed depth", "its last cycle's balance for each Mo atom, to two figures, without traces but with side reactions, which an endless supply of gas can make huge": "15 MoF6(g) + 2.7 Si3H8(g) → MoSi2(s) + 14 MoF5(g) + 0.13 MoF4(g) + 4.1 SiF4(g) + 0.13 SiHF3(g) + 1.8 SiF2(g) + 11 H2(g)", "route": "One closed route along that cycle's net flows, for one unit of MoSi2. Others run beside it, so its net reaction needn't be the balance.", "net": {"reaction": "MoF6(g) + 7/6 Si3H8(g) → MoSi2(s) + 3/2 SiF4(g) + 14/3 H2(g)", "electronic energy, and free energy at 200, 300 and 400 °C with each gas at 1 bar, in eV": {"rev-vdW-DF2": [-8.29, -10.23, -10.59, -10.96], "r²SCAN+rVV10": [-8.82, -10.76, -11.12, -11.49], "optB88-vdW": [-7.77, -9.7, -10.07, -10.44], "RPBE": [-7.44, -9.38, -9.74, -10.11]}, "agreement": "The functionals agree on the sign at 300 °C, where they differ by up to 1.38 eV, or 13% of its mean size.", "by_other_methods": {"about": "Enthalpy at 298 K, partly from measurement. The gases and the solid's free atoms are in each method, in Gaussians, with rev-vdW-DF2's vibrations. The atoms condense by their elements' measured enthalpies of sublimation (CRC Handbook, 2000), and a compound forms from its elements in rev-vdW-DF2. It has no spin–orbit coupling, whose lowering of a heavy atom would put deposition further downhill. No rate or simulation uses it. Against the tabulated enthalpies of 12 reductions of gaseous halides and oxides by H₂, the mean absolute error was 0.46 eV (20% of the mean size) in ωB97M-V, 0.55 (23%) in ωB97M(2) and 0.35 (15%) in CCSD(T). So ωB97M-V missed our pass mark (0.5 eV and 15%). On the 26 reactions by which the slabs' methods were checked, the mean absolute error was 0.72 eV (21% of the mean size) in ωB97M-V, 0.85 (25%) in ωB97M(2) and 0.32 (9.4%) in CCSD(T). On the 3 that burn ligands, the mean absolute error was 1.68 eV (2.7% of the mean size) in ωB97M-V, 1.68 (2.7%) in ωB97M(2) and 0.32 (2.1%) in CCSD(T) (on the 1 that gave a value). No scored case had Rh or Ir.", "enthalpy_at_25_°C_eV": {"CCSD(T)": -11.58, "ωB97M-V": -10.76, "ωB97M(2)": -10.4}}}, "doses": [{"dose": "MoF6", "sum": "MoF6(g) + 11/6 Si* → 1/3 Mo3Si(s) + 3/2 SiF4(g)", "steps": [{"step": "MoF6(g) → MoF6*", "rev-vdW-DF2": [-2.46, 0.0, 3.7, 3.7, 3.7], "r²SCAN+rVV10": [-3.16, 0.0, 3.7, 3.7, 3.7], "optB88-vdW": [-2.69, 0.0, 3.7, 3.7, 3.7], "RPBE": [-1.92, 0.0, 3.7, 3.7, 3.7]}, {"step": "MoF6* → MoF5* + F*", "rev-vdW-DF2": [-1.19, 9.2, 9.8, 10.2], "r²SCAN+rVV10": [-1.44, 0.43, 8.1, 8.9, 9.5], "optB88-vdW": [-1.14, 0.35, 9.0, 9.6, 10.1], "RPBE": [-0.88, 0.4, 8.5, 9.2, 9.7], "bonds_at_the_saddle": "Mo–F 3.31 Å", "log10_prefactor": 12.7}, {"step": "MoF5* → MoF4* + F*", "note": "In DFT further bonds parted beyond its top.", "rev-vdW-DF2": [-0.96, 0.16, 10.9, 11.2, 11.4], "r²SCAN+rVV10": [-0.97, 0.27, 9.8, 10.3, 10.6], "optB88-vdW": [-0.94, 0.16, 10.9, 11.2, 11.4], "RPBE": [-1.08, 0.19, 10.5, 10.9, 11.1], "bonds_at_the_saddle": "Mo–F 2.96 Å", "log10_prefactor": 12.6}, {"step": "MoF4* → MoF3* + F*", "rev-vdW-DF2": [-1.14, 0.09, 11.4, 11.6, 11.7], "r²SCAN+rVV10": [-0.86, 0.23, 9.9, 10.3, 10.6], "optB88-vdW": [-1.03, 0.1, 11.3, 11.5, 11.6], "RPBE": [-1.03, 0.24, 9.8, 10.3, 10.6], "bonds_at_the_saddle": "Mo–F 2.27 Å", "log10_prefactor": 12.3}, {"step": "MoF3* → MoF2* + F*", "note": "In DFT further bonds parted beyond its top.", "rev-vdW-DF2": [-0.35, 0.06, 12.3, 12.5, 12.5], "r²SCAN+rVV10": [-0.31, 0.1, 12.0, 12.1, 12.3], "optB88-vdW": [-0.5, 0.04, 12.5, 12.6, 12.7], "RPBE": [-0.39, 0.02, 12.8, 12.8, 12.8], "bonds_at_the_saddle": "Mo–F 2.65 Å", "log10_prefactor": 13.0}, {"step": "MoF2* → MoF* + F*", "note": "Its lowest proposed path had no saddle. Any further barrier is the height of a pose on that path over the lowest one.", "rev-vdW-DF2": [-2.16, 0.0, 13.0, 13.1, 13.1], "r²SCAN+rVV10": [-2.35, 0.0, 13.0, 13.1, 13.1], "optB88-vdW": [-2.0, 0.0, 13.0, 13.1, 13.1], "RPBE": [-2.42, 0.0, 13.0, 13.1, 13.1], "log10_prefactor": 13.1}, {"step": "MoF* → Mo* + F*", "rev-vdW-DF2": [0.08, 0.64, 5.5, 6.7, 7.5], "r²SCAN+rVV10": [0.02, 0.63, 5.7, 6.8, 7.6], "optB88-vdW": [0.08, 0.65, 5.4, 6.6, 7.4], "RPBE": [0.11, 0.72, 4.7, 6.0, 6.9], "bonds_at_the_saddle": "Mo–F 2.05 Å", "log10_prefactor": 12.3}, {"step": "Mo* → Mo(s)", "reaction_energy_eV": {"rev-vdW-DF2": -0.7, "r²SCAN+rVV10": -0.64, "optB88-vdW": -0.71, "RPBE": -0.48}}, {"step": "1/2 Mo(s) + Si* → 1/2 MoSi2(s)", "times": "2", "reaction_energy_eV": {"rev-vdW-DF2": -0.72, "r²SCAN+rVV10": -0.85, "optB88-vdW": -0.66, "RPBE": -0.72}}, {"step": "5/7 MoSi2(s) → 1/7 Mo5Si3(s) + Si*", "times": "7/5", "reaction_energy_eV": {"rev-vdW-DF2": 0.59, "r²SCAN+rVV10": 0.69, "optB88-vdW": 0.53, "RPBE": 0.58}}, {"step": "3/4 Mo5Si3(s) → 5/4 Mo3Si(s) + Si*", "times": "4/15", "reaction_energy_eV": {"rev-vdW-DF2": 0.75, "r²SCAN+rVV10": 0.87, "optB88-vdW": 0.73, "RPBE": 0.77}}, {"step": "Si* + F* → SiF*", "times": "3/2", "rev-vdW-DF2": [0.63, 1.27, -0.7, 1.7, 3.3], "r²SCAN+rVV10": [0.6, 1.49, -3.0, -0.2, 1.7], "optB88-vdW": [0.64, 1.28, -0.7, 1.7, 3.3], "RPBE": [0.65, 1.35, -1.5, 1.0, 2.8], "bonds_at_the_saddle": "F–Si 1.80 Å", "log10_prefactor": 12.9}, {"step": "SiF* + F* → SiF2*", "times": "3/2", "rev-vdW-DF2": [0.12, 0.74, 4.3, 5.7, 6.7], "r²SCAN+rVV10": [0.14, 0.79, 3.8, 5.3, 6.3], "optB88-vdW": [0.02, 0.74, 4.4, 5.7, 6.7], "RPBE": [0.19, 0.9, 2.6, 4.3, 5.5], "bonds_at_the_saddle": "Si–F 1.75 Å", "log10_prefactor": 12.2}, {"step": "SiF2* + F* → SiF3*", "times": "3/2", "rev-vdW-DF2": [-0.02, 0.38, 8.6, 9.3, 9.8], "r²SCAN+rVV10": [0.03, 0.45, 7.8, 8.6, 9.2], "optB88-vdW": [-0.07, 0.41, 8.2, 9.0, 9.5], "RPBE": [-0.19, 0.46, 7.7, 8.6, 9.2], "bonds_at_the_saddle": "F–Si 2.03 Å", "log10_prefactor": 12.6}, {"step": "SiF3* + F* → SiF4*", "times": "3/2", "note": "Its top is the highest of several saddles.", "rev-vdW-DF2": [0.97, 1.8, -6.9, -3.6, -1.3], "r²SCAN+rVV10": [1.02, 1.93, -8.3, -4.7, -2.2], "optB88-vdW": [0.98, 1.78, -6.8, -3.5, -1.1], "RPBE": [0.93, 2.09, -10.0, -6.1, -3.4], "bonds_at_the_saddle": "Si–F 1.79 Å", "log10_prefactor": 12.2}, {"step": "SiF4* → SiF4(g)", "times": "3/2", "rev-vdW-DF2": [0.22, 0.22, 13.0, 13.1, 13.1], "r²SCAN+rVV10": [0.26, 0.26, 12.5, 12.8, 13.0], "optB88-vdW": [0.29, 0.29, 12.3, 12.6, 12.8], "RPBE": [-0.08, 0.0, 13.0, 13.1, 13.1], "log10_prefactor": 15.0}]}, {"dose": "Si3H8", "sum": "1/3 Mo3Si(s) + 7/6 Si3H8(g) → MoSi2(s) + 14/3 H2(g) + 11/6 Si*", "steps": [{"step": "Si3H8(g) → Si3H8*", "times": "7/6", "rev-vdW-DF2": [-0.55, 0.0, 4.9, 4.9, 4.8], "r²SCAN+rVV10": [-0.53, 0.0, 4.9, 4.9, 4.8], "optB88-vdW": [-0.64, 0.0, 4.9, 4.9, 4.8], "RPBE": [0.28, 0.28, -2.0, -1.3, -0.7]}, {"step": "Si3H8* → SiH3SiH2SiH2* + H*", "times": "7/6", "rev-vdW-DF2": [-1.16, 0.3, 9.2, 9.6, 9.9], "r²SCAN+rVV10": [-1.33, 0.32, 9.0, 9.4, 9.8], "optB88-vdW": [-1.14, 0.39, 8.3, 8.8, 9.2], "RPBE": [-1.14, 0.46, 7.5, 8.2, 8.7], "bonds_at_the_saddle": "Si–H 1.66 Å", "log10_prefactor": 12.3}, {"step": "SiH3SiH2SiH2* → SiH3SiH2* + SiH2*", "times": "7/6", "rev-vdW-DF2": [-0.5, 0.61, 6.3, 7.4, 8.2], "r²SCAN+rVV10": [-0.6, 0.63, 6.1, 7.2, 8.0], "optB88-vdW": [-0.43, 0.67, 5.6, 6.8, 7.7], "RPBE": [-0.42, 0.72, 5.1, 6.5, 7.4], "bonds_at_the_saddle": "Si–Si 2.41 Å", "log10_prefactor": 12.8}, {"step": "SiH3SiH2* → SiH2* + SiH3*", "times": "7/6", "rev-vdW-DF2": [-0.49, 0.59, 6.3, 7.4, 8.2], "r²SCAN+rVV10": [-0.58, 0.6, 6.2, 7.3, 8.1], "optB88-vdW": [-0.42, 0.65, 5.6, 6.8, 7.7], "RPBE": [-0.38, 0.7, 5.2, 6.5, 7.4], "bonds_at_the_saddle": "Si–Si 2.40 Å", "log10_prefactor": 12.6}, {"step": "SiH3* → SiH2* + H*", "times": "7/6", "rev-vdW-DF2": [-0.35, 0.28, 8.9, 9.3, 9.6], "r²SCAN+rVV10": [-0.47, 0.24, 9.2, 9.6, 9.9], "optB88-vdW": [-0.28, 0.4, 7.5, 8.2, 8.7], "RPBE": [-0.2, 0.49, 6.6, 7.4, 8.0], "bonds_at_the_saddle": "Si–H 1.99 Å", "log10_prefactor": 11.7}, {"step": "SiH2* → SiH* + H*", "times": "7/2", "rev-vdW-DF2": [-0.22, 0.57, 6.9, 7.9, 8.6], "r²SCAN+rVV10": [-0.29, 0.65, 6.1, 7.3, 8.1], "optB88-vdW": [-0.13, 0.63, 6.4, 7.4, 8.2], "RPBE": [-0.25, 0.64, 6.2, 7.3, 8.1], "bonds_at_the_saddle": "Si–H 2.00 Å", "log10_prefactor": 13.0}, {"step": "SiH* → Si* + H*", "times": "7/2", "rev-vdW-DF2": [-0.4, 0.44, 8.8, 9.6, 10.1], "r²SCAN+rVV10": [-0.34, 0.53, 7.9, 8.8, 9.5], "optB88-vdW": [-0.42, 0.46, 8.6, 9.4, 10.0], "RPBE": [-0.44, 0.44, 8.8, 9.6, 10.1], "bonds_at_the_saddle": "Si–H 1.57 Å", "log10_prefactor": 13.4}, {"step": "1/5 Mo3Si(s) + Si* → 3/5 MoSi2(s)", "times": "5/3", "reaction_energy_eV": {"rev-vdW-DF2": -0.61, "r²SCAN+rVV10": -0.72, "optB88-vdW": -0.56, "RPBE": -0.61}}, {"step": "2 H* → H2*", "times": "14/3", "rev-vdW-DF2": [0.98, 1.68, -3.9, -0.9, 1.2], "r²SCAN+rVV10": [1.19, 1.86, -5.8, -2.5, -0.1], "optB88-vdW": [1.0, 1.76, -4.7, -1.6, 0.6], "RPBE": [0.97, 1.75, -4.6, -1.5, 0.7], "bonds_at_the_saddle": "H–H 0.95 Å", "log10_prefactor": 13.8}, {"step": "H2* → H2(g)", "times": "14/3", "rev-vdW-DF2": [0.06, 0.06, 11.5, 11.4, 11.4], "r²SCAN+rVV10": [0.06, 0.06, 11.5, 11.5, 11.4], "optB88-vdW": [0.08, 0.08, 11.3, 11.3, 11.2], "RPBE": [-0.02, 0.0, 12.3, 12.1, 12.0], "log10_prefactor": 12.0}]}]}, "competing_reactions": {"fastest_steps_of_each_reactant_and_ligand": {"MoF6*": [{"step": "MoF6* → MoF5* + F*", "values": "as above"}, {"step": "MoF6* + SiH3* → MoF5* + SiH3F*", "note": "Its top is the highest of several saddles.", "rev-vdW-DF2": [-0.08, -5.0, -2.0, 0.1], "r²SCAN+rVV10": [-0.17, 1.85, -7.5, -4.1, -1.7], "optB88-vdW": [-0.03, 1.62, -5.0, -2.1, 0.1], "RPBE": [0.28, 1.68, -5.7, -2.6, -0.4], "bonds_at_the_saddle": "Mo–F 2.19 Å, F–Si 1.79 Å", "log10_prefactor": 12.2}, {"step": "MoF6* → MoF6(g)", "rev-vdW-DF2": [2.46, 2.46, -10.7, -6.3, -3.2], "r²SCAN+rVV10": [3.16, 3.16, -18.1, -12.4, -8.4], "optB88-vdW": [2.69, 2.69, -13.1, -8.3, -4.9], "RPBE": [1.92, 1.92, -4.9, -1.5, 0.8], "log10_prefactor": 15.3}], "Si3H8*": [{"step": "Si3H8* → Si3H8(g)", "rev-vdW-DF2": [0.55, 0.55, 11.2, 12.0, 12.6], "r²SCAN+rVV10": [0.53, 0.53, 11.4, 12.2, 12.7], "optB88-vdW": [0.64, 0.64, 10.1, 11.2, 11.8], "RPBE": [-0.28, 0.0, 13.0, 13.1, 13.1], "log10_prefactor": 16.8}, {"step": "Si3H8* → SiH3SiH2SiH2* + H*", "values": "as above"}, {"step": "Si3H8* → SiH3SiHSiH3* + H*", "rev-vdW-DF2": [-1.22, 0.38, 8.6, 9.2, 9.6], "r²SCAN+rVV10": [-1.37, 9.1, 9.6, 10.0], "optB88-vdW": [-1.2, 0.46, 7.7, 8.5, 9.0], "RPBE": [-1.22, 0.43, 8.1, 8.8, 9.3], "bonds_at_the_saddle": "Si–H 1.67 Å", "log10_prefactor": 12.6}]}, "the_precursor_alone": {"about": "One dose and purge of the precursor on the clean face at 400 °C, in rev-vdW-DF2's simulation.", "gases_given_off_less_taken_up_per_nm2": {"MoF6(g)": -42, "MoF5(g)": 38, "SiF4(g)": 10, "MoF4(g)": 0.79}, "left_on_each_nm2": {"F*": 19}, "one_of_its_routes": "MoF6(g) → MoF5(g) + F*", "steps": [{"step": "MoF6(g) → MoF6*", "values": "as above"}, {"step": "MoF6* → MoF5* + F*", "values": "as above"}, {"step": "MoF5* → MoF5(g)", "rev-vdW-DF2": [2.75, 2.75, -10.2, -5.3, -1.9], "r²SCAN+rVV10": [3.41, 3.41, -17.3, -11.1, -6.8], "optB88-vdW": [2.87, 2.87, -11.5, -6.4, -2.8], "RPBE": [1.73, 1.73, 0.6, 3.7, 5.8], "log10_prefactor": 18.9}]}, "by_thermodynamics": {"about": "Each reactant's most favourable overall reaction by itself or with the film, whatever its rate, among the calculated solids and this network's gases, by rev-vdW-DF2's free energy at 300 °C.", "MoF6": {"reaction": "3/2 MoSi2(s) + MoF6(g) → 1/2 Mo5Si3(s) + 3/2 SiF4(g)", "electronic energy, and free energy at 200, 300 and 400 °C with each gas at 1 bar, in eV": {"rev-vdW-DF2": [-5.4, -5.75, -5.83, -5.9], "r²SCAN+rVV10": [-5.92, -6.27, -6.35, -6.42], "optB88-vdW": [-5.6, -5.95, -6.03, -6.1], "RPBE": [-5.25, -5.61, -5.68, -5.76]}, "agreement": "The functionals agree on the sign at 300 °C, where they differ by up to 0.67 eV, or 11% of its mean size."}, "Si3H8": {"reaction": "Si3H8(g) → 3 Si(s) + 4 H2(g)", "electronic energy, and free energy at 200, 300 and 400 °C with each gas at 1 bar, in eV": {"rev-vdW-DF2": [-0.87, -2.29, -2.55, -2.82], "r²SCAN+rVV10": [-0.72, -2.15, -2.41, -2.68], "optB88-vdW": [-0.78, -2.2, -2.47, -2.74], "RPBE": [-0.21, -1.63, -1.89, -2.16]}, "agreement": "The functionals agree on the sign at 300 °C, where they differ by up to 0.66 eV, or 28% of its mean size."}}, "decomposition_in_the_gas": {"method": "Single points in Gaussian bases in our DFT code, on PBE0-D3(BJ) structures, for the single steps that a search with the learned potential OrbMol-v2 found likeliest. Saddles have transition-state theory's rates, and bonds that break without one a ceiling, from rejoining at every collision. The rates are for 10 Pa of the vapour in 100 Pa of N2, and are forward ones alone, so less is lost where the products rejoin. Surfaces, chains and routes of several steps aren't counted, and can be far faster. Against 5 measured rates of silanes' and aluminium alkyls' eliminations at high pressure, the rates were off by a mean factor of 18.1 in ωB97M-V, 19.8 in PBE0-D3(BJ) and 86.0 in r²SCAN-D4. As free-energy barriers, in ωB97M-V, 8 differences between them of over 0.2 eV (0.68 on average) were 29% off, and 100% had the right sign. So ωB97M-V missed our pass mark (tenfold, with differences under 50% off and 85% right in sign). No transition metal's rate was checked, nor the slowing at low pressure. These rates aren't in the simulation.", "MoF6": {"fastest_at_400_°C": "MoF6 → MoF5 + F", "log10 of a ceiling on the calculated channels' forward rate per second at 200, 300 and 400 °C": {"ωB97M-V": [-19.4, -12.8, -8.2], "PBE0-D3(BJ)": [-20.0, -13.2, -8.6], "r²SCAN-D4": [-26.0, -18.2, -12.8], "ωB97M(2)": [-21.4, -14.5, -9.6], "CCSD(T)": [-19.9, -13.2, -8.6]}}, "Si3H8": {"fastest_at_400_°C": "Si3H8 → SiH3SiH + SiH4", "log10 of a ceiling on the calculated channels' forward rate per second at 200, 300 and 400 °C": {"ωB97M-V": [-6.4, -2.3, 0.6], "PBE0-D3(BJ)": [-8.8, -4.2, -1.2], "r²SCAN-D4": [-8.9, -4.2, -1.1], "ωB97M(2)": [-6.9, -2.7, 0.2], "CCSD(T)": [-7.0, -2.7, 0.2]}}}}, "simulated_growth": {"about": "Simulated every 25 °C. Growth is the metal's atoms a nm² in the last cycle, and counts from 0.15. It's unlimited, as in chemical vapour deposition, if it's over 30 or if a dose of the precursor by itself still deposits over a quarter as much after 200 to 1,900 s of it, on the shared steps, which lack any traps or routes that this cycle's add. That deposit may then still be changing, by tenfold or more. What one reactant deposits otherwise is named at about that share, and etching is a net loss of the metal. Such rates assume an endless supply of gas. Self-limited growth needn't be saturated, since the cycle may clear the residues that stop a reactant by itself. A window is where growth is self-limited, the metal's share of the deposit is within 9 at.% of the film's, the precursor doesn't go on depositing with its residues, and no foreign solid is named. One is named only if it's favoured at the end of every dose (in unlimited growth, of the precursor's), among the elements and the incomplete set of compounds, nearly all binary, that were calculated. The face also has to hold over one atom a nm² of each of its foreign elements, even if only in whole ligands, so a solid may be favoured within a window too. Of several, the one that gains most for each of its atoms is named, though another may be more stable. Where the cycles swing, and no solid passes that test in all of them, one that passes it in over half of them is named. All four functionals put every checked deposition from a halide, a carbonyl or RuO4 too far uphill, by about half of its enthalpy's mean size, so a lack of growth, or etching, may be false even where they agree.", "doubt": "At 200 °C in rev-vdW-DF2; 225 °C in r²SCAN+rVV10 the cycles don't settle, but swing, and their mean is given. Such swings need the model's uniform layer, and may not be real. In rev-vdW-DF2 at 200 to 400 °C a dose converts or removes nearly all of the main solid in the one layer within reach, so with a deeper reach it might go on. Near or below the simulated amounts of F* and Si*, DFT's layers rebuild the face or react, so their saturation is unsure, and a real face may go on reacting. Whether rev-vdW-DF2 has a window rests on which adsorbates are assumed to crowd each other.", "rev-vdW-DF2": {"outcomes": {"50 to 150 °C": "no growth of MoSi2", "175 °C": "self-limited growth, off the film's composition", "200 °C": "self-limited growth, off the film's composition; a dose converts or removes nearly all of the main solid within reach, so the amounts may depend on that assumed depth", "225 to 650 °C": "self-limited growth; a dose converts or removes nearly all of the main solid within reach, so the amounts may depend on that assumed depth"}, "°C": [100, 150, 200, 250, 300, 350, 400], "Mo in a cycle": [0, 0.027, 1.6, 3.0, 3.5, 3.9, 4.2], "Si in a cycle": [-0.042, 0, 2.0, 5.9, 7.1, 7.7, 8.3], "Mo from the precursor alone": [0, 0, 0, 0, 0, 0, 0], "still_changing_in_the_last_cycle": "150 °C", "where_the_film_loses_almost_only_Si,_which_can't_last": "100 °C", "where_the_layer_swings_from_cycle_to_cycle_so_that_the_last_ones'_mean_is_given": "200 °C", "at_150_°C_where_the_cycles_give_no_growth": {"left_on_each_nm2": {"F*": 15, "H*": 9.7, "SiF3*": 4.9}, "most_limiting_step": "SiF3* + F* → SiF4*, in the dose and purge of MoF6. Its barrier on the bare face is 1.80 eV. Made ten times faster both ways, it raises the growth a few cycles later from 0.027 to 0.96, the most of 24 tried that pile up no residue. Over the last 20 of 200 more cycles the mean growth is 0.96 with that haste, and 0.027 without."}}, "r²SCAN+rVV10": {"outcomes": {"50 to 100 °C": "no growth of MoSi2, with solid MoF3 favoured", "125 to 175 °C": "no growth of MoSi2", "200 to 225 °C": "self-limited growth, off the film's composition", "250 to 650 °C": "self-limited growth; a dose converts or removes nearly all of the main solid within reach, so the amounts may depend on that assumed depth"}, "°C": [100, 150, 200, 250, 300, 350, 400], "Mo in a cycle": [0, 0, 0.91, 2.1, 2.1, 2.7, 3.6], "Si in a cycle": [0, 0, 0.044, 4.2, 4.3, 5.3, 7.1], "Mo from the precursor alone": [0, 0, 0, 0, 0, 0, 0], "still_changing_in_the_last_cycle": "150 °C", "where_the_film_loses_almost_only_Si,_which_can't_last": "125 °C", "where_the_layer_swings_from_cycle_to_cycle_so_that_the_last_ones'_mean_is_given": "225 °C", "at_175_°C_where_the_cycles_give_no_growth": {"left_on_each_nm2": {"F*": 16, "H*": 9.7, "SiF3*": 4.9}, "most_limiting_step": "SiF3* + F* → SiF4*, in the dose and purge of MoF6. Its barrier on the bare face is 1.93 eV. Made ten times faster both ways, it raises the growth a few cycles later from 0.02 to 1.1, the most of 23 tried that pile up no residue. Over the last 20 of 200 more cycles the mean growth is 1.1 with that haste, and 0.02 without."}}, "optB88-vdW": {"outcomes": {"50 to 125 °C": "no growth of MoSi2", "150 to 175 °C": "self-limited growth, off the film's composition", "200 to 650 °C": "self-limited growth; a dose converts or removes nearly all of the main solid within reach, so the amounts may depend on that assumed depth"}, "°C": [100, 150, 200, 250, 300, 350, 400], "Mo in a cycle": [0, 0.34, 1.9, 3.2, 3.5, 4.0, 4.7], "Si in a cycle": [0, 0, 2.8, 6.4, 7.1, 7.9, 9.3], "Mo from the precursor alone": [0, 0, 0, 0, 0, 0, 0], "where_the_film_loses_almost_only_Si,_which_can't_last": "75 and 125 °C", "where_the_layer_swings_from_cycle_to_cycle_so_that_the_last_ones'_mean_is_given": "200 °C", "at_125_°C_where_the_cycles_give_no_growth": {"left_on_each_nm2": {"F*": 17, "H*": 9.7, "SiF3*": 4.9}}}, "RPBE": {"outcomes": {"50 to 200 °C": "no growth of MoSi2", "225 °C": "no growth of MoSi2, with solid MoF3 favoured", "250 to 300 °C": "no growth of MoSi2", "325 to 400 °C": "no growth of MoSi2, with solid MoF3 favoured", "425 to 500 °C": "no growth of MoSi2", "525 °C": "etching", "550 to 650 °C": "etching; a dose converts or removes nearly all of the main solid within reach, so the amounts may depend on that assumed depth"}, "°C": [100, 150, 200, 250, 300, 350, 400], "Mo in a cycle": [0, 0, 0, 0, 0, 0, 0], "Si in a cycle": [-0.025, -0.046, 0, -0.0077, -0.086, 0, 0], "Mo from the precursor alone": [0, 0, 0, 0, 0, 0, 0], "still_changing_in_the_last_cycle": "100 and 300 °C", "where_the_film_loses_almost_only_Si,_which_can't_last": "75, 125 to 175 and 250 to 275 °C", "where_the_layer_swings_from_cycle_to_cycle_so_that_the_last_ones'_mean_is_given": "525 °C", "at_400_°C_where_the_cycles_give_no_growth": {"left_on_each_nm2": {"F*": 16}}}, "rev-vdW-DF2, if every adsorbate crowds every other": {"50 to 275 °C": "no growth of MoSi2", "300 to 350 °C": "no growth of MoSi2, with solid MoF3 favoured", "375 °C": "no growth of MoSi2", "400 °C": "no growth of MoSi2, with solid MoF3 favoured", "425 to 475 °C": "self-limited growth", "500 to 625 °C": "no growth of MoSi2", "650 °C": "etching"}, "rev-vdW-DF2, if a metal atom can join or leave the film with one halogen, as at a kink": {"50 to 150 °C": "no growth of MoSi2", "175 °C": "self-limited growth, off the film's composition", "200 °C": "self-limited growth, off the film's composition; a dose converts or removes nearly all of the main solid within reach, so the amounts may depend on that assumed depth", "225 to 650 °C": "self-limited growth; a dose converts or removes nearly all of the main solid within reach, so the amounts may depend on that assumed depth"}}, "one_simulated_cycle": {"about": "Cycle 3 of rev-vdW-DF2's simulation at 325 °C, on each nm². Only the largest amounts are given.", "doses": [{"dose": "MoF6", "gases_given_off_less_taken_up": {"MoF6(g)": -57, "MoF5(g)": 53, "SiF4(g)": 15, "MoF4(g)": 0.47, "HF(g)": 0.097, "H2(g)": 0.071}, "left_after_its_purge": {"F*": 17, "H*": 0.49}, "change_in_solids": {"MoSi2(s)": -5.0, "Mo3Si(s)": 2.2, "Mo(s)": 2.0}}, {"dose": "Si3H8", "gases_given_off_less_taken_up": {"H2(g)": 40, "Si3H8(g)": -10, "SiF2(g)": 6.6, "SiHF3(g)": 0.5, "SiF4(g)": 0.28, "SiH3F(g)": 0.036, "SiH2F2(g)": 0.034}, "left_after_its_purge": {"Si*": 7.3, "F*": 1.2, "H*": 0.73}, "change_in_solids": {"MoSi2(s)": 8.7, "Mo3Si(s)": -2.2, "Mo(s)": -2.0}}]}, "simulated_window_up_to_400_°C": {"rev-vdW-DF2": "225 to 400 °C", "r²SCAN+rVV10": "250 to 400 °C", "optB88-vdW": "200 to 400 °C", "RPBE": "none", "agreement": "The functionals disagree on whether there is one.", "rev-vdW-DF2, if every adsorbate crowds every other": "none", "rev-vdW-DF2, if a metal atom can join or leave the film with one halogen, as at a kink": "225 to 400 °C", "caveat": "Within rev-vdW-DF2's window, a long dose of the precursor by itself favours solid MoF3. It might go on decomposing on that solid, which the model can't show, so a real window may end far lower.", "self-limited growth, without the window's other conditions": {"rev-vdW-DF2": "175 to 400 °C", "r²SCAN+rVV10": "200 to 400 °C", "optB88-vdW": "150 to 400 °C", "RPBE": "none"}}}